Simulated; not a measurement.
{"formula": "MgPd14Ag", "space_group": "Amm2", "property": "electric field gradients and quadrupole couplings", "method": {"name": "r²SCAN", "program": "our DFT code", "known_error": "In our tests on 74 crystals, none a known magnet or with a U, 83 quadrupole couplings lay typically 10% from the measured ones, but small ones can be far off, and in four salts with nearly degenerate d orbitals Fe's Mössbauer splittings were mostly 1.6 to 3 times too large."}, "notes": ["The gradients are for atoms at rest. Vzz is the tensor's principal value of largest size. A coupling is the size of eQVzz/h, for the isotope's tabulated quadrupole moment Q (Stone, IAEA, INDC(NDS)-0833, 2021). A site's number counts its element's sites in the structure's order.", "The gradients are those of the magnetic state, whose order, uneven filling of the orbitals or slight distortion can give a site a gradient or an asymmetry that the structure's symmetry forbids. Where it makes a site's atoms differ, the largest is given. An NQR line leaves out the hyperfine field of that order, which would split it."], "caution": "Some of these results are doubtful; see the notes after them.", "structure": {"cell": {"a": 9.123, "b": 5.538, "c": 9.589}, "sites": [["Mg", "2a", 0, 0, 0], ["Pd", "2b", 0.5, 0, 0.1682], ["Pd", "2b", 0.5, 0, 0.6681], ["Pd", "4c", 0.2482, 0, 0.8341], ["Pd", "4c", 0.2504, 0, 0.3331], ["Pd", "4d", 0, 0.2492, 0.249], ["Pd", "4e", 0.5, 0.2498, 0.9179], ["Pd", "8f", 0.2502, 0.2487, 0.0838], ["Ag", "2a", 0, 0, 0.4992]], "relaxed_in": "r²SCAN", "starting_structure": "a calculated one from the Alexandria database"}, "values": {"sites": {"Mg": {"Vzz_1e21_V_per_m2": 0.52, "asymmetry": 0.56, "Vzz_axis": "along b (towards a neighbouring Ag)", "isotope": "25Mg", "quadrupole_coupling_size_MHz": 2.52, "highest_NQR_line_MHz": 0.718}, "Pd1": {"Vzz_1e21_V_per_m2": -1.15, "asymmetry": 0.25, "isotope": "105Pd", "quadrupole_coupling_size_MHz": 18.4, "highest_NQR_line_MHz": 5.44}, "Pd2": {"Vzz_1e21_V_per_m2": -0.66, "asymmetry": 0.62, "isotope": "105Pd", "quadrupole_coupling_size_MHz": 10.5, "highest_NQR_line_MHz": 2.97}, "Pd3": {"Vzz_1e21_V_per_m2": -1.08, "asymmetry": 0.37, "isotope": "105Pd", "quadrupole_coupling_size_MHz": 17.3, "highest_NQR_line_MHz": 5.05}, "Pd4": {"Vzz_1e21_V_per_m2": -1.93, "asymmetry": 0.25, "isotope": "105Pd", "quadrupole_coupling_size_MHz": 30.8, "highest_NQR_line_MHz": 9.13}, "Pd5": {"Vzz_1e21_V_per_m2": 2.89, "asymmetry": 0.77, "isotope": "105Pd", "quadrupole_coupling_size_MHz": 46.1, "highest_NQR_line_MHz": 12.7}, "Pd6": {"Vzz_1e21_V_per_m2": -0.66, "asymmetry": 0.89, "isotope": "105Pd", "quadrupole_coupling_size_MHz": 10.5, "highest_NQR_line_MHz": 2.82}, "Pd7": {"Vzz_1e21_V_per_m2": -1.54, "asymmetry": 0.52, "isotope": "105Pd", "quadrupole_coupling_size_MHz": 24.6, "highest_NQR_line_MHz": 7.06}, "Ag": {"Vzz_1e21_V_per_m2": 6.52, "asymmetry": 0.15}}}, "ground_state": {"method": "r²SCAN", "program": "our DFT code", "energy_above_hull_meV_per_atom": 27, "magnetic_order": "ferromagnetic", "kind_of_order_is_decided_in_this_method": false}, "notes_on_the_results": {"notes": ["The gradient at Pd1, Pd2, Pd3, Pd4, Pd5, Pd6 and Pd7 is what is left of large parts that cancel. In our repeats of gradients over 0.3 × 10²¹ V/m² that passed our other checks, our DFT code's and VASP's sizes differed by over a quarter at 3 of 36 sites of Pd and 12 of 55 of Pt.", "At Pd1, Pd2, Pd3, Pd4, Pd5, Pd6, Pd7 and Ag, a coarser mesh of k-points may change the gradient by up to a quarter, or by 0.04 × 10²¹ V/m² where it is small.", "Where the asymmetry is near 1, Vzz's sign and axis say little.", "The remaining notes are on the crystal's structure and ground state.", "The magnetic order is undecided, since the lowest states are too close to rank with confidence. DFT often gives a metal weak moments that the real one lacks, so this one's may not be real."]}, "run_times": {"this_property": ["Our DFT code, r²SCAN single point with electric field gradients, 2 runs (16 atoms, spin-polarised): 55 s (360 k-points) and 3.8 min (864 k-points) on 16 vCPUs."]}}